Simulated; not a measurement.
{"formula": "PdSnAs2", "space_group": "C2/m", "property": "optical response and colour of a metal", "method": {"name": "r²SCAN", "program": "dft", "known_error": "In our tests on 21 metals, its reflectance near 633 nm missed the measured one by 4 percentage points in the median, but by 19 to 28 in copper, TiN and AuAl₂, and in an earlier test by 38 in VN."}, "notes": ["The spectrum is that of independent particles, without local fields or spin–orbit coupling. The free electrons' damping isn't calculated, but taken as 0.1 eV. The transitions between bands are smeared by 0.1 eV, and their lifetimes, which would smooth peaks and dips, are left out.", "A reflectance is a flat surface's at normal incidence, and the colour is that of its mirror reflection in daylight. They and ε are means over polarisations. The film is free-standing and has that mean ε, and the sunlight is AM1.5G. The sphere is far smaller than the wavelength, and a value for a range is a mean over photon energy. The dip is the lowest clear local minimum from 390 to 750 nm, and its place is only rough.", "The lowest plasmon is taken as the first energy at which ε₁ rises through zero with an ε₂ under 2, or under 5 if that zero is sharp. The strongest peak of energy loss can lie far higher. Over 8 eV ε₁ often grazes zero, so the plasmon can be many eV wide, and another zero could have counted. Its energy hasn't been tested against measurement."], "structure": {"cell": {"a": 11.522, "b": 3.631, "c": 4.178, "beta": 108.08}, "sites": [["Pd", "2a", 0, 0, 0], ["Sn", "2d", 0, 0.5, 0.5], ["As", "4i", 0.2273, 0, 0.1702]], "relaxed_in": "r²SCAN", "starting_structure": "a calculated one from the Alexandria database"}, "values": {"unscreened_plasma_energy_of_free_electrons_eV": 5.51, "least_unscreened_plasma_energy_over_polarisations_eV": 3.81, "polarisation_of_plasmon_and_onset": "in the direction in which the crystal conducts best", "lowest_plasmon_eV": 16.5, "interband_onset_eV": null, "reflectance_percent": {"450 nm": 58, "550 nm": 56, "633 nm": 57, "650 nm": 58}, "permittivity_at_633_nm": {"ε1": 0.27, "ε2": 24}, "dip_in_reflectance": {"wavelength_nm": 580, "reflectance_percent": 55}, "interband_ε2": {"0.5 eV": 27, "0.75 eV": 23, "1 eV": 24, "1.25 eV": 36, "1.5 eV": 31, "2 eV": 24, "3 eV": 20, "5 eV": 7.0}, "colour_CIELAB": {"L*": 80, "a*": 1, "b*": -2, "C*": 3}, "sunlight_absorbed_by_an_opaque_piece_percent": 38, "daylight_through_a_10_nm_film_percent": 18, "width_of_hyperbolic_range_eV": 0.0, "absorption_of_a_small_sphere_in_water_um2_per_um3": {"400 to 700 nm": 12, "700 to 1350 nm": 4.2}, "mean_interband_ε2_from_800_to_2500_nm": 28}, "ground_state": {"method": "r²SCAN", "program": "dft", "energy_above_hull_meV_per_atom": 62, "magnetic_order": "none"}, "notes_on_the_results": {"notes": ["The free electrons' plasma energy is 5.51 eV (6.2 at 8° from c, 6.1 along b and 3.8 nearly perpendicular to the bc plane). The plasmon is given for light polarised in the direction in which the crystal conducts best. That polarisation's ε₁ first rises through zero at 2.03 eV, but with an ε₂ of 15 that is too damped to count as a plasmon. The lowest zero that is sharp, or has little loss, is the plasmon at 16.50 eV.", "Up to 8 eV, the mean ε₂ of the transitions between bands has a local peak of 36 at 1.3 eV. For light polarised in the direction in which the crystal conducts best, the ε₂ of the transitions between bands is already over 1 at 0.3 eV, the lowest energy that is looked at, so no onset is given. A clear window, in which it stays under 1 just above the plasmon, is looked for only where the plasmon lies under 5 eV.", "At 633 nm, by axis, ε is −3.8 + 21i along b, −3.1 + 17i nearly perpendicular to the ab plane and 7.7 + 35i at 7° from a. Depending on the polarisation, the reflectance runs from 52 to 60%, a contrast of 8 points.", "The absorption of a small sphere of it in water has no strong, clear peak between 0.5 and 5 eV, but rises to 75 μm² per μm³ by 5 eV. The sphere's plasmon needs ε₁ near −3.5 and a small ε₂.", "From 0.66 eV to 2.82 eV, ε₁ is negative for one polarisation and positive for another. But to count as hyperbolic it has to be larger in size than ε₂ in both, and no such range is 0.05 eV wide. Within that stretch it comes nearest at 0.92 eV, where ε is −22 + 30i along c and 16 + 23i perpendicular to the bc plane."]}, "run_times": {"this_property": ["r²SCAN single point with independent-particle optics (4 atoms, 720 k-points, 180-point k-mesh for the optics, 62 bands, k·p interpolation between the k-points): 57 s on 4 vCPUs (AMD EPYC)."]}}